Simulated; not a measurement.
{"formula": "Rh3As2", "space_group": "P2_1/m", "property": "orbital make-up of the electronic states", "method": {"name": "r²SCAN, with Löwdin's projections of the states", "program": "our DFT code", "known_error": "In our tests on 61 crystals, our DFT code and VASP agreed within 0.05 eV on a centre and 1 point on a share nine times in ten, but another choice of orbitals often changes a share by 10 to 60% of itself, and typically moves a centre by 0.1 eV, or by 0.3 for an early metal's d and 0.7 for a metal's p."}, "notes": ["Our DFT code projects the states on free atoms' orbitals, made orthogonal by Löwdin's method, and our own script averages over energy, so counts and shares are approximate.", "A shell's centre is the mean energy of the middle 80% of its filled states, over all its element's atoms, and its marks are the means around their 10% and 90% points. Its count includes its share of the bonds, so a formally empty shell has one too.", "Energies are from the Fermi level, and states are counted down to −12 eV, or −17 for As 4s and As 4p. A shell may have gaps between its marks, so its centre is a mean and needn't be a level. Weight in a distant band can pull a mark far out, and the centre too.", "Densities of states are of both spins, and are converged to about 5%, except beside narrow peaks and in dips. Those at the Fermi level are averaged over about 0.1 eV, so beside a steep edge they take in its tail.", "The rest of the states lies in shells that aren't named, such as most elements' outer s, or in no orbital, as between the atoms. Most metals' empty p shells aren't projected on, so their neighbours' counts and shares take in part of that weight."], "caution": "The crystal's structure or ground state is in some doubt; see the notes after the results.", "values": {"filled_shells": {"Rh 4d": {"electrons_per_atom": 8.3, "centre_eV": -2.74, "lower_mark_eV": -5.3, "upper_mark_eV": -0.9}, "As 4s": {"electrons_per_atom": 1.6, "centre_eV": -11.88, "lower_mark_eV": -12.6, "upper_mark_eV": -6.4}, "As 4p": {"electrons_per_atom": 3.3, "centre_eV": -4.42, "lower_mark_eV": -6.1, "upper_mark_eV": -1.4}}, "states_at_the_fermi_level_per_eV_per_atom": 0.4, "mean_states_per_eV_per_atom_in_ranges_from_the_fermi_level": {"−1.5 to 0 eV": 0.97, "−0.3 to 0 eV": 0.46, "0 to 0.3 eV": 0.38, "0 to 1.5 eV": 0.39}, "shares_at_the_fermi_level_percent": {"Rh 4d": 69, "As 4p": 22, "As 4s": 4, "the rest": 5}, "states_at_the_fermi_level_per_eV_per_atom_of_its_element": {"Rh 4d": 0.46, "As 4s": 0.042, "As 4p": 0.22}}, "structure": {"cell": {"a": 6.034, "b": 3.794, "c": 7.874, "beta": 102.49}, "sites": [["Rh", "2e", 0.0235, 0.25, 0.124], ["Rh", "2e", 0.3564, 0.25, 0.885], ["Rh", "2e", 0.9543, 0.25, 0.6164], ["As", "2e", 0.7298, 0.25, 0.842], ["As", "2e", 0.7674, 0.25, 0.3187]], "relaxed_in": "r²SCAN", "starting_structure": "a calculated one from the Alexandria database"}, "ground_state": {"method": "r²SCAN", "program": "our DFT code", "energy_above_hull_meV_per_atom": 91, "magnetic_order": "none"}, "notes_on_the_results": {"notes": ["Within 1.5 eV of the Fermi level the density of states, per eV and atom and averaged over about 0.1 eV, is highest (1.64) at the lower end of that range. Within 1.5 eV of the Fermi level it is lowest (0.26) at +0.45 eV.", "The remaining notes are on the crystal's structure and ground state.", "Another structure of this formula, one from Alexandria in space group P-4m2, lies 38 meV per atom below the crystal."]}, "run_times": {"this_property": ["Our DFT code, r²SCAN single point with density of states (10 atoms, 270 k-points, 1,683-point k-mesh for the density of states): 52 s on 16 vCPUs (Intel Xeon)."]}}